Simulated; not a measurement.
{"formula": "V3Mo2Mn", "space_group": "Cmmm", "property": "Bader charges", "method": {"name": "r²SCAN, with Bader's analysis of the density", "program": "our DFT code", "known_error": "In our tests on over 100 crystals, our DFT code's and VASP's mean charges of an element differed by 0.01 e in the median, and by about 0.3 e at most, in perchlorates, where our DFT code's match a calculation with all the electrons."}, "notes": ["Sites are numbered by element in the order of the structure's list, and are given only where an element's atoms differ by 0.05 e or more.", "A Bader charge is not an oxidation state: in a salt it's usually smaller, and in an alloy it also counts how the atoms share the space.", "Our own script averages the atoms' charges, and gives any maximum of the density on a bond between two like atoms of a non-metal or metalloid to those atoms.", "Electrons between the atoms, as in an electride, count as an atom's unless the density has a maximum there.", "The remaining notes are on the crystal's structure and ground state.", "r²SCAN can give a metal moments that are too large, or that the real one lacks, and can choose the wrong order."], "structure": {"cell": {"a": 4.277, "b": 12.84, "c": 6.087}, "sites": [["V", "4k", 0, 0, 0.2504], ["V", "8n", 0, 0.3327, 0.2512], ["Mo", "2b", 0.5, 0, 0], ["Mo", "2c", 0.5, 0, 0.5], ["Mo", "4i", 0, 0.1669, 0], ["Mn", "4j", 0, 0.1696, 0.5]], "relaxed_in": "r²SCAN", "starting_structure": "a calculated one from the Alexandria database"}, "values": {"mean_charges_e": {"V": 0.64, "Mo": -0.7, "Mn": -0.51}, "charges_of_unlike_sites_e": {"Mo1": -0.65, "Mo2": -0.75, "Mo3": -0.71}, "mean_basin_volumes_Å3": {"V": 11.0, "Mo": 17.9, "Mn": 14.8}}, "ground_state": {"method": "r²SCAN", "program": "our DFT code", "energy_above_hull_meV_per_atom": 43, "magnetic_order": "antiferromagnetic"}, "run_times": {"this_property": ["Our DFT code, r²SCAN single point with Bader charges (24 atoms, 288 k-points, spin-polarised): 99 s on 16 vCPUs (AMD EPYC)."]}}